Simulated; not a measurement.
{"material": "amorphous Ta₀.₈Ca₀.₂O₁.₆N₀.₄ on GaN", "family": "amorphous insulators on GaN and silicon carbide", "design": {"channel": "GaN", "host": "Ta", "guest": "Ca", "share": 0.2, "nitrogen": 0.2}, "what": "one periodic stack of amorphous Ta₀.₈Ca₀.₂O₁.₆N₀.₄ and GaN(0001), with two interfaces", "formula": "Ca7Ga120Ta28H18N136O62", "method": "Quenched from the melt with the learned potential PET-MAD, and partly relaxed in r²SCAN with the channel's inner planes held. The barriers use this stack's line-up, HSE06 edges for the channel, and dielectric-dependent PBE0 edges for the vibrating glass. The channel is two mirrored halves, whose backs are capped with hydrogen and face each other across a gap.", "check_against_measurements": {"summary": "Barriers for holes were compared with 18 photoemission values from three groups, mostly of simple oxides on GaN. A change of insulator within one group's values was 0.63 eV off, against 1.03 eV for predicting no change, but among the metal oxides alone it was hardly better than predicting no change. Barriers for electrons failed the same check (1.6 eV off, no better than no change), and oxynitrides, the interface's own dipole and the other properties are unchecked.", "properties": {"barrier for holes": {"bar": "missed, with an error in a change of 0.63 eV, where 0.5 was allowed and predicting no change gives 1.03", "least_change_taken_as_resolved": "0.65 eV"}}, "failed": {"barrier for electrons": "an error in a change of 1.63 eV, against a bar of 0.50 and 1.60 for predicting no change"}}, "known_limit": "Against 12 measured cases on GaN and SiC, ten of this method's conduction edges were within about 0.8 eV, as often high as low. MgO's was about 3 eV too low, and that of an oxide of Al and Ti 1.5 eV too high. So a change in the barrier for electrons between insulators was no better than predicting none.", "caveats": ["By our own rule, a cell is partly crystallised if its cations' strongest Bragg peak is over half a perfect crystal's. Glassy ones have 0.15 to 0.4 of it, and some lie between.", "The hybrid's gaps of these glasses can miss those of real films by about 2 eV either way. Silica's is 9.9 eV against a measured 8.9 (Afanas'ev and Stesmans, 2000), and MgO's barriers on GaN are 2.3 eV for holes and 0.1 for electrons, against a measured 1.2 and 2.8 (Supardan and colleagues, 2019)."], "against_photoemission": "This very pair wasn't compared. In the check's Ta₂O₅ on GaN, the insulator's conduction edge over the channel's valence edge is 0.78 eV above one group's measured value, and the barrier for holes is 0.44 eV above one group's measured value. Nitrogen moves the valence edge, and this design may miss by another amount.", "quench_ps": 13.8, "partly_crystallised": false, "strongest_bragg_peak_of_the_cations": 0.242, "barriers_ev": {"electrons": 0.834, "holes": 0.43}, "r2scan_gap_at_one_k_point_ev": 1.878, "largest_force_left_ev_angstrom": 0.185, "structure_from_learned_potential": {"lattice_angstrom": [[9.567, 5.524, 0.0], [-9.567, 5.524, 0.0], [0.0, 0.0, 45.921]], "sites_fractional": [["Ga", 0.0008, 0.5004, 0.6101], ["Ga", 0.1645, 0.8315, 0.611], ["Ga", 0.9947, 0.9951, 0.6083], ["Ga", 0.1646, 0.3337, 0.6118], ["Ga", 0.334, 0.6696, 0.6135], ["Ga", 0.3228, 0.1592, 0.6137], ["Ga", 0.4952, 0.4974, 0.6108], ["Ga", 0.6647, 0.8333, 0.6079], ["Ga", 0.5007, 0.0032, 0.6147], ["Ga", 0.6712, 0.3329, 0.6116], ["Ga", 0.8325, 0.666, 0.6074], ["Ga", 0.8319, 0.1637, 0.6083], ["N", 0.1675, 0.668, 0.5971], ["N", 0.3328, 0.0001, 0.5986], ["N", 0.1638, 0.1669, 0.5973], ["N", 0.3322, 0.501, 0.5976], ["N", 0.4977, 0.8364, 0.598], ["N", 0.4966, 0.3281, 0.6003], ["N", 0.6617, 0.6626, 0.5961], ["N", 0.8307, 0.9979, 0.5947], ["N", 0.6642, 0.165, 0.5967], ["N", 0.8334, 0.499, 0.5963], ["N", 1.0, 0.8303, 0.5955], ["N", 0.9991, 0.3322, 0.5968], ["Ga", 0.1673, 0.6673, 0.5547], ["Ga", 0.334, 0.0004, 0.5554], ["Ga", 0.1672, 0.1676, 0.5546], ["Ga", 0.333, 0.5007, 0.5549], ["Ga", 0.4985, 0.834, 0.555], ["Ga", 0.4994, 0.332, 0.5555], ["Ga", 0.6655, 0.6658, 0.5537], ["Ga", 0.8331, 0.9999, 0.553], ["Ga", 0.6654, 0.1657, 0.5545], ["Ga", 0.8335, 0.4991, 0.554], ["Ga", 0.0009, 0.833, 0.5535], ["Ga", 0.0005, 0.3334, 0.5543], ["N", 0.0, 0.5, 0.5405], ["N", 0.1667, 0.8333, 0.5405], ["N", 0.0, 0.0, 0.5405], ["N", 0.1667, 0.3333, 0.5405], ["N", 0.3333, 0.6667, 0.5405], ["N", 0.3333, 0.1667, 0.5405], ["N", 0.5, 0.5, 0.5405], ["N", 0.6667, 0.8333, 0.5405], ["N", 0.5, 0.0, 0.5405], ["N", 0.6667, 0.3333, 0.5405], ["N", 0.8333, 0.6667, 0.5405], ["N", 0.8333, 0.1667, 0.5405], ["Ga", 0.0, 0.5, 0.4979], ["Ga", 0.1667, 0.8333, 0.4979], ["Ga", 0.0, 0.0, 0.4979], ["Ga", 0.1667, 0.3333, 0.4979], ["Ga", 0.3333, 0.6667, 0.4979], ["Ga", 0.3333, 0.1667, 0.4979], ["Ga", 0.5, 0.5, 0.4979], ["Ga", 0.6667, 0.8333, 0.4979], ["Ga", 0.5, 0.0, 0.4979], ["Ga", 0.6667, 0.3333, 0.4979], ["Ga", 0.8333, 0.6667, 0.4979], ["Ga", 0.8333, 0.1667, 0.4979], ["N", 0.1667, 0.6667, 0.4839], ["N", 0.3333, 1.0, 0.4839], ["N", 0.1667, 0.1667, 0.4839], ["N", 0.3333, 0.5, 0.4839], ["N", 0.5, 0.8333, 0.4839], ["N", 0.5, 0.3333, 0.4839], ["N", 0.6667, 0.6667, 0.4839], ["N", 0.8333, 1.0, 0.4839], ["N", 0.6667, 0.1667, 0.4839], ["N", 0.8333, 0.5, 0.4839], ["N", 0.0, 0.8333, 0.4839], ["N", 1.0, 0.3333, 0.4839], ["Ga", 0.1667, 0.6667, 0.4413], ["Ga", 0.3333, 1.0, 0.4413], ["Ga", 0.1667, 0.1667, 0.4413], ["Ga", 0.3333, 0.5, 0.4413], ["Ga", 0.5, 0.8333, 0.4413], ["Ga", 0.5, 0.3333, 0.4413], ["Ga", 0.6667, 0.6667, 0.4413], ["Ga", 0.8333, 1.0, 0.4413], ["Ga", 0.6667, 0.1667, 0.4413], ["Ga", 0.8333, 0.5, 0.4413], ["Ga", 0.0, 0.8333, 0.4413], ["Ga", 1.0, 0.3333, 0.4413], ["N", 0.0, 0.5, 0.4274], ["N", 0.1667, 0.8333, 0.4274], ["N", 0.0, 0.0, 0.4274], ["N", 0.1667, 0.3333, 0.4274], ["N", 0.3333, 0.6667, 0.4274], ["N", 0.3333, 0.1667, 0.4274], ["N", 0.5, 0.5, 0.4274], ["N", 0.6667, 0.8333, 0.4274], ["N", 0.5, 0.0, 0.4274], ["N", 0.6667, 0.3333, 0.4274], ["N", 0.8333, 0.6667, 0.4274], ["N", 0.8333, 0.1667, 0.4274], ["Ga", 0.0, 0.5, 0.3848], ["Ga", 0.1667, 0.8333, 0.3848], ["Ga", 0.0, 0.0, 0.3848], ["Ga", 0.1667, 0.3333, 0.3848], ["Ga", 0.3333, 0.6667, 0.3848], ["Ga", 0.3333, 0.1667, 0.3848], ["Ga", 0.5, 0.5, 0.3848], ["Ga", 0.6667, 0.8333, 0.3848], ["Ga", 0.5, 0.0, 0.3848], ["Ga", 0.6667, 0.3333, 0.3848], ["Ga", 0.8333, 0.6667, 0.3848], ["Ga", 0.8333, 0.1667, 0.3848], ["N", 0.1667, 0.6667, 0.3708], ["N", 0.3333, 1.0, 0.3708], ["N", 0.1667, 0.1667, 0.3708], ["N", 0.3333, 0.5, 0.3708], ["N", 0.5, 0.8333, 0.3708], ["N", 0.5, 0.3333, 0.3708], ["N", 0.6667, 0.6667, 0.3708], ["N", 0.8333, 1.0, 0.3708], ["N", 0.6667, 0.1667, 0.3708], ["N", 0.8333, 0.5, 0.3708], ["N", 0.0, 0.8333, 0.3708], ["N", 1.0, 0.3333, 0.3708], ["H", 0.3333, 1.0, 0.3486], ["H", 0.1667, 0.1667, 0.3486], ["H", 0.3333, 0.5, 0.3486], ["H", 0.5, 0.8333, 0.3486], ["H", 0.6667, 0.6667, 0.3486], ["H", 0.6667, 0.1667, 0.3486], ["H", 0.8333, 0.5, 0.3486], ["H", 0.0, 0.8333, 0.3486], ["H", 1.0, 0.3333, 0.3486], ["Ga", 0.0004, 0.4955, 0.9987], ["Ga", 0.1677, 0.8299, 0.001], ["Ga", 0.9972, 0.9984, 0.9998], ["Ga", 0.1648, 0.3298, 0.001], ["Ga", 0.3355, 0.666, 0.0001], ["Ga", 0.3339, 0.1655, 0.0006], ["Ga", 0.5032, 0.4987, 0.999], ["Ga", 0.6678, 0.8302, 0.9997], ["Ga", 0.5014, 0.9978, 0.0014], ["Ga", 0.665, 0.3297, 0.9997], ["Ga", 0.8332, 0.6647, 0.0009], ["Ga", 0.8342, 0.1645, 0.0006], ["N", 0.1663, 0.663, 0.014], ["N", 0.3332, 0.9975, 0.0144], ["N", 0.1658, 0.1632, 0.0139], ["N", 0.3347, 0.4977, 0.0129], ["N", 0.5013, 0.8315, 0.0144], ["N", 0.5001, 0.3321, 0.0144], ["N", 0.6667, 0.6643, 0.0146], ["N", 0.8314, 0.9972, 0.0147], ["N", 0.6668, 0.165, 0.0145], ["N", 0.8338, 0.4971, 0.013], ["N", 0.0014, 0.8324, 0.0133], ["N", 0.9994, 0.3315, 0.0149], ["Ga", 0.1665, 0.6658, 0.0564], ["Ga", 0.3336, 0.9998, 0.0567], ["Ga", 0.1665, 0.166, 0.0565], ["Ga", 0.334, 0.4999, 0.0561], ["Ga", 0.5005, 0.8331, 0.0566], ["Ga", 0.5004, 0.3336, 0.0565], ["Ga", 0.6663, 0.6664, 0.0566], ["Ga", 0.8328, 0.9996, 0.0566], ["Ga", 0.667, 0.1668, 0.0566], ["Ga", 0.8336, 0.4992, 0.056], ["Ga", 0.0003, 0.8335, 0.0563], ["Ga", 0.9997, 0.3333, 0.0567], ["N", 0.0, 0.5, 0.0705], ["N", 0.1667, 0.8333, 0.0705], ["N", 0.0, 0.0, 0.0705], ["N", 0.1667, 0.3333, 0.0705], ["N", 0.3333, 0.6667, 0.0705], ["N", 0.3333, 0.1667, 0.0705], ["N", 0.5, 0.5, 0.0705], ["N", 0.6667, 0.8333, 0.0705], ["N", 0.5, 0.0, 0.0705], ["N", 0.6667, 0.3333, 0.0705], ["N", 0.8333, 0.6667, 0.0705], ["N", 0.8333, 0.1667, 0.0705], ["Ga", 0.0, 0.5, 0.1131], ["Ga", 0.1667, 0.8333, 0.1131], ["Ga", 0.0, 0.0, 0.1131], ["Ga", 0.1667, 0.3333, 0.1131], ["Ga", 0.3333, 0.6667, 0.1131], ["Ga", 0.3333, 0.1667, 0.1131], ["Ga", 0.5, 0.5, 0.1131], ["Ga", 0.6667, 0.8333, 0.1131], ["Ga", 0.5, 0.0, 0.1131], ["Ga", 0.6667, 0.3333, 0.1131], ["Ga", 0.8333, 0.6667, 0.1131], ["Ga", 0.8333, 0.1667, 0.1131], ["N", 0.1667, 0.6667, 0.1271], ["N", 0.3333, 1.0, 0.1271], ["N", 0.1667, 0.1667, 0.1271], ["N", 0.3333, 0.5, 0.1271], ["N", 0.5, 0.8333, 0.1271], ["N", 0.5, 0.3333, 0.1271], ["N", 0.6667, 0.6667, 0.1271], ["N", 0.8333, 1.0, 0.1271], ["N", 0.6667, 0.1667, 0.1271], ["N", 0.8333, 0.5, 0.1271], ["N", 0.0, 0.8333, 0.1271], ["N", 1.0, 0.3333, 0.1271], ["Ga", 0.1667, 0.6667, 0.1697], ["Ga", 0.3333, 1.0, 0.1697], ["Ga", 0.1667, 0.1667, 0.1697], ["Ga", 0.3333, 0.5, 0.1697], ["Ga", 0.5, 0.8333, 0.1697], ["Ga", 0.5, 0.3333, 0.1697], ["Ga", 0.6667, 0.6667, 0.1697], ["Ga", 0.8333, 1.0, 0.1697], ["Ga", 0.6667, 0.1667, 0.1697], ["Ga", 0.8333, 0.5, 0.1697], ["Ga", 0.0, 0.8333, 0.1697], ["Ga", 1.0, 0.3333, 0.1697], ["N", 0.0, 0.5, 0.1836], ["N", 0.1667, 0.8333, 0.1836], ["N", 0.0, 0.0, 0.1836], ["N", 0.1667, 0.3333, 0.1836], ["N", 0.3333, 0.6667, 0.1836], ["N", 0.3333, 0.1667, 0.1836], ["N", 0.5, 0.5, 0.1836], ["N", 0.6667, 0.8333, 0.1836], ["N", 0.5, 0.0, 0.1836], ["N", 0.6667, 0.3333, 0.1836], ["N", 0.8333, 0.6667, 0.1836], ["N", 0.8333, 0.1667, 0.1836], ["Ga", 0.0, 0.5, 0.2262], ["Ga", 0.1667, 0.8333, 0.2262], ["Ga", 0.0, 0.0, 0.2262], ["Ga", 0.1667, 0.3333, 0.2262], ["Ga", 0.3333, 0.6667, 0.2262], ["Ga", 0.3333, 0.1667, 0.2262], ["Ga", 0.5, 0.5, 0.2262], ["Ga", 0.6667, 0.8333, 0.2262], ["Ga", 0.5, 0.0, 0.2262], ["Ga", 0.6667, 0.3333, 0.2262], ["Ga", 0.8333, 0.6667, 0.2262], ["Ga", 0.8333, 0.1667, 0.2262], ["N", 0.1667, 0.6667, 0.2402], ["N", 0.3333, 1.0, 0.2402], ["N", 0.1667, 0.1667, 0.2402], ["N", 0.3333, 0.5, 0.2402], ["N", 0.5, 0.8333, 0.2402], ["N", 0.5, 0.3333, 0.2402], ["N", 0.6667, 0.6667, 0.2402], ["N", 0.8333, 1.0, 0.2402], ["N", 0.6667, 0.1667, 0.2402], ["N", 0.8333, 0.5, 0.2402], ["N", 0.0, 0.8333, 0.2402], ["N", 1.0, 0.3333, 0.2402], ["H", 0.3333, 1.0, 0.2624], ["H", 0.1667, 0.1667, 0.2624], ["H", 0.3333, 0.5, 0.2624], ["H", 0.5, 0.8333, 0.2624], ["H", 0.6667, 0.6667, 0.2624], ["H", 0.6667, 0.1667, 0.2624], ["H", 0.8333, 0.5, 0.2624], ["H", 0.0, 0.8333, 0.2624], ["H", 1.0, 0.3333, 0.2624], ["Ta", 0.495, 0.1095, 0.8361], ["O", 0.5026, 0.5087, 0.6535], ["O", 0.371, 0.4202, 0.7846], ["O", 0.1581, 0.8518, 0.6519], ["O", 0.1749, 0.0919, 0.7844], ["Ta", 0.8396, 0.7647, 0.7236], ["Ta", 0.6836, 0.1654, 0.9344], ["O", 0.381, 0.6809, 0.8654], ["O", 0.956, 0.8133, 0.8084], ["O", 0.2023, 0.4156, 0.8566], ["O", 0.0332, 0.2803, 0.8151], ["O", 0.8662, 0.0323, 0.7985], ["Ta", 0.7838, 0.4361, 0.8788], ["O", 0.6446, 0.3017, 0.9594], ["O", 0.7512, 0.0769, 0.6992], ["O", 0.6194, 0.6347, 0.8079], ["Ta", 0.1121, 0.9704, 0.6736], ["O", 0.2625, 0.6343, 0.7599], ["O", 0.2212, 0.0048, 0.9074], ["O", 0.9536, 0.5509, 0.7537], ["O", 0.9461, 0.9336, 0.7478], ["O", 0.8832, 0.3815, 0.8139], ["O", 0.8179, 0.1339, 0.6486], ["O", 0.5026, 0.655, 0.913], ["N", 0.776, 0.2015, 0.7638], ["Ta", 0.295, 0.4146, 0.7457], ["O", 0.9792, 0.3903, 0.7067], ["O", 0.6474, 0.2741, 0.8627], ["O", 0.8238, 0.3166, 0.9136], ["N", 0.3184, 0.6677, 0.6542], ["O", 0.9876, 0.7932, 0.6991], ["Ta", 0.5123, 0.814, 0.9327], ["Ta", 0.2827, 0.7628, 0.7916], ["Ta", 0.8376, 0.9913, 0.6739], ["O", 0.3728, 0.9467, 0.8155], ["Ta", 0.3312, 0.9998, 0.9381], ["O", 0.8162, 0.5601, 0.8512], ["Ta", 0.6897, 0.6511, 0.9342], ["O", 0.8076, 0.8226, 0.9122], ["N", 0.8323, 0.1711, 0.9592], ["Ca", 0.8769, 0.5834, 0.8009], ["N", 0.5176, 0.034, 0.6562], ["Ca", 0.8803, 0.5249, 0.6828], ["N", 0.3726, 0.3287, 0.9017], ["N", 0.4589, 0.1111, 0.7554], ["Ca", 0.3278, 0.8542, 0.6835], ["O", 0.0763, 0.6731, 0.9038], ["O", 0.8204, 0.6697, 0.9607], ["Ca", 0.2381, 0.2715, 0.8205], ["Ca", 0.934, 0.1836, 0.7304], ["Ta", 0.0598, 0.4478, 0.8358], ["N", 0.6585, 0.8157, 0.9583], ["Ta", 0.8421, 0.9903, 0.9317], ["O", 0.4887, 0.5289, 0.8574], ["Ta", 0.579, 0.5282, 0.7739], ["O", 0.7647, 0.6683, 0.759], ["O", 0.2767, 0.25, 0.7326], ["N", 0.6393, 0.3955, 0.7746], ["O", 0.0049, 0.0706, 0.697], ["N", 0.5263, 0.4895, 0.9578], ["Ca", 0.2433, 0.7865, 0.8682], ["O", 0.4085, 0.2212, 0.838], ["Ta", 0.643, 0.2552, 0.7497], ["O", 0.9617, 0.9931, 0.9607], ["Ta", 0.8297, 0.1906, 0.802], ["O", 0.6587, 0.2686, 0.7077], ["Ta", 0.1636, 0.6494, 0.9346], ["O", 0.1839, 0.4944, 0.9144], ["O", 0.2626, 0.4699, 0.7065], ["O", 0.6799, 0.8237, 0.6484], ["O", 0.0173, 0.5021, 0.65], ["O", 0.3499, 0.8337, 0.9164], ["Ta", 0.173, 0.5151, 0.6724], ["O", 0.7217, 0.3357, 0.6506], ["N", 0.0235, 0.498, 0.9576], ["O", 0.6732, 0.8547, 0.8498], ["O", 0.3947, 0.0232, 0.8692], ["O", 0.1911, 0.831, 0.9597], ["N", 0.1493, 0.637, 0.8202], ["O", 0.6625, 0.1087, 0.823], ["O", 0.1569, 0.1238, 0.86], ["Ta", 0.2669, 0.0339, 0.7505], ["N", 0.9685, 0.9656, 0.6482], ["Ta", 0.4888, 0.3261, 0.9361], ["O", 0.1045, 0.3682, 0.7553], ["Ta", 0.0171, 0.3294, 0.9353], ["O", 0.1323, 0.312, 0.9614], ["N", 0.2102, 0.858, 0.7659], ["Ta", 0.6806, 0.1717, 0.6731], ["O", 0.1759, 0.3589, 0.6521], ["O", 0.6814, 0.4913, 0.9108], ["N", 0.7352, 0.8185, 0.6995], ["O", 0.4518, 0.7655, 0.8045], ["O", 0.1564, 0.6489, 0.7029], ["Ca", 0.3253, 0.3249, 0.6817], ["Ta", 0.3095, 0.155, 0.8785], ["O", 0.7178, 0.5799, 0.7014], ["Ta", 0.5323, 0.7089, 0.835], ["N", 0.6598, 0.9916, 0.9162], ["Ta", 0.9814, 0.9603, 0.7881], ["O", 0.5015, 0.9956, 0.96], ["O", 0.8083, 0.6483, 0.648], ["O", 0.4935, 0.5434, 0.7383], ["O", 0.972, 0.1618, 0.9123], ["N", 0.3468, 0.1603, 0.9593], ["O", 0.3476, 0.6909, 0.9599], ["Ta", 0.3547, 0.507, 0.8837], ["O", 0.5028, 0.1569, 0.9168], ["Ta", 0.6703, 0.6583, 0.669], ["Ta", 0.0865, 0.5278, 0.7366], ["O", 0.2681, 0.135, 0.654], ["O", 0.2408, 0.0044, 0.7083], ["O", 0.9627, 0.4397, 0.869]]}, "structure_after_r2scan": {"lattice_angstrom": [[9.567, 5.524, 0.0], [-9.567, 5.524, 0.0], [0.0, 0.0, 45.921]], "sites_fractional": [["Ga", 0.0023, 0.5017, 0.6096], ["Ga", 0.1698, 0.8324, 0.6091], ["Ga", 0.9981, 0.9979, 0.6111], ["Ga", 0.1662, 0.3348, 0.6113], ["Ga", 0.3357, 0.6686, 0.6125], ["Ga", 0.3269, 0.1621, 0.6136], ["Ga", 0.4979, 0.5001, 0.6121], ["Ga", 0.6662, 0.8346, 0.6097], ["Ga", 0.5008, 0.0042, 0.6128], ["Ga", 0.6716, 0.3334, 0.6107], ["Ga", 0.8325, 0.6674, 0.6078], ["Ga", 0.8334, 0.1653, 0.6094], ["N", 0.1696, 0.6675, 0.5962], ["N", 0.3349, 0.0028, 0.5972], ["N", 0.165, 0.1675, 0.5975], ["N", 0.3342, 0.5007, 0.5973], ["N", 0.5001, 0.8367, 0.5977], ["N", 0.499, 0.3312, 0.5999], ["N", 0.6634, 0.6654, 0.5963], ["N", 0.8337, 0.9989, 0.5962], ["N", 0.6672, 0.1664, 0.5962], ["N", 0.835, 0.5013, 0.5963], ["N", 0.002, 0.8329, 0.5964], ["N", 0.9996, 0.333, 0.5968], ["Ga", 0.1677, 0.667, 0.5542], ["Ga", 0.3345, 0.0013, 0.5548], ["Ga", 0.1667, 0.1671, 0.555], ["Ga", 0.3335, 0.5004, 0.5549], ["Ga", 0.4995, 0.834, 0.5551], ["Ga", 0.4993, 0.3327, 0.5557], ["Ga", 0.6653, 0.6662, 0.5541], ["Ga", 0.8336, 0.9998, 0.5541], ["Ga", 0.6662, 0.1659, 0.5543], ["Ga", 0.8337, 0.4997, 0.554], ["Ga", 0.0008, 0.8339, 0.5541], ["Ga", 0.0003, 0.3331, 0.5544], ["N", 0.0, 0.5, 0.5405], ["N", 0.1667, 0.8333, 0.5405], ["N", 0.0, 0.0, 0.5405], ["N", 0.1667, 0.3333, 0.5405], ["N", 0.3333, 0.6667, 0.5405], ["N", 0.3333, 0.1667, 0.5405], ["N", 0.5, 0.5, 0.5405], ["N", 0.6667, 0.8333, 0.5405], ["N", 0.5, 0.0, 0.5405], ["N", 0.6667, 0.3333, 0.5405], ["N", 0.8333, 0.6667, 0.5405], ["N", 0.8333, 0.1667, 0.5405], ["Ga", 0.0, 0.5, 0.4979], ["Ga", 0.1667, 0.8333, 0.4979], ["Ga", 0.0, 0.0, 0.4979], ["Ga", 0.1667, 0.3333, 0.4979], ["Ga", 0.3333, 0.6667, 0.4979], ["Ga", 0.3333, 0.1667, 0.4979], ["Ga", 0.5, 0.5, 0.4979], ["Ga", 0.6667, 0.8333, 0.4979], ["Ga", 0.5, 0.0, 0.4979], ["Ga", 0.6667, 0.3333, 0.4979], ["Ga", 0.8333, 0.6667, 0.4979], ["Ga", 0.8333, 0.1667, 0.4979], ["N", 0.1667, 0.6667, 0.4839], ["N", 0.3333, 1.0, 0.4839], ["N", 0.1667, 0.1667, 0.4839], ["N", 0.3333, 0.5, 0.4839], ["N", 0.5, 0.8333, 0.4839], ["N", 0.5, 0.3333, 0.4839], ["N", 0.6667, 0.6667, 0.4839], ["N", 0.8333, 1.0, 0.4839], ["N", 0.6667, 0.1667, 0.4839], ["N", 0.8333, 0.5, 0.4839], ["N", 0.0, 0.8333, 0.4839], ["N", 1.0, 0.3333, 0.4839], ["Ga", 0.1667, 0.6667, 0.4413], ["Ga", 0.3333, 1.0, 0.4413], ["Ga", 0.1667, 0.1667, 0.4413], ["Ga", 0.3333, 0.5, 0.4413], ["Ga", 0.5, 0.8333, 0.4413], ["Ga", 0.5, 0.3333, 0.4413], ["Ga", 0.6667, 0.6667, 0.4413], ["Ga", 0.8333, 1.0, 0.4413], ["Ga", 0.6667, 0.1667, 0.4413], ["Ga", 0.8333, 0.5, 0.4413], ["Ga", 0.0, 0.8333, 0.4413], ["Ga", 1.0, 0.3333, 0.4413], ["N", 0.0, 0.5, 0.4274], ["N", 0.1667, 0.8333, 0.4274], ["N", 0.0, 0.0, 0.4274], ["N", 0.1667, 0.3333, 0.4274], ["N", 0.3333, 0.6667, 0.4274], ["N", 0.3333, 0.1667, 0.4274], ["N", 0.5, 0.5, 0.4274], ["N", 0.6667, 0.8333, 0.4274], ["N", 0.5, 0.0, 0.4274], ["N", 0.6667, 0.3333, 0.4274], ["N", 0.8333, 0.6667, 0.4274], ["N", 0.8333, 0.1667, 0.4274], ["Ga", 0.0, 0.5, 0.3848], ["Ga", 0.1667, 0.8333, 0.3848], ["Ga", 0.0, 0.0, 0.3848], ["Ga", 0.1667, 0.3333, 0.3848], ["Ga", 0.3333, 0.6667, 0.3848], ["Ga", 0.3333, 0.1667, 0.3848], ["Ga", 0.5, 0.5, 0.3848], ["Ga", 0.6667, 0.8333, 0.3848], ["Ga", 0.5, 0.0, 0.3848], ["Ga", 0.6667, 0.3333, 0.3848], ["Ga", 0.8333, 0.6667, 0.3848], ["Ga", 0.8333, 0.1667, 0.3848], ["N", 0.1667, 0.6667, 0.3708], ["N", 0.3333, 1.0, 0.3708], ["N", 0.1667, 0.1667, 0.3708], ["N", 0.3333, 0.5, 0.3708], ["N", 0.5, 0.8333, 0.3708], ["N", 0.5, 0.3333, 0.3708], ["N", 0.6667, 0.6667, 0.3708], ["N", 0.8333, 1.0, 0.3708], ["N", 0.6667, 0.1667, 0.3708], ["N", 0.8333, 0.5, 0.3708], ["N", 0.0, 0.8333, 0.3708], ["N", 1.0, 0.3333, 0.3708], ["H", 0.3333, 1.0, 0.3486], ["H", 0.1667, 0.1667, 0.3486], ["H", 0.3333, 0.5, 0.3486], ["H", 0.5, 0.8333, 0.3486], ["H", 0.6667, 0.6667, 0.3486], ["H", 0.6667, 0.1667, 0.3486], ["H", 0.8333, 0.5, 0.3486], ["H", 0.0, 0.8333, 0.3486], ["H", 1.0, 0.3333, 0.3486], ["Ga", 0.0009, 0.4981, 0.9988], ["Ga", 0.1679, 0.8328, 0.0008], ["Ga", 0.9965, 0.0004, 0.9995], ["Ga", 0.1648, 0.3317, 0.001], ["Ga", 0.3355, 0.6686, 0.0001], ["Ga", 0.3335, 0.1674, 0.0003], ["Ga", 0.503, 0.5007, 0.9991], ["Ga", 0.6677, 0.8325, 0.9999], ["Ga", 0.5014, 1.0, 0.0013], ["Ga", 0.6649, 0.3315, 0.0001], ["Ga", 0.8331, 0.667, 0.0008], ["Ga", 0.8343, 0.1668, 0.0006], ["N", 0.1669, 0.6661, 0.0139], ["N", 0.3337, 0.9998, 0.0142], ["N", 0.1655, 0.1649, 0.0137], ["N", 0.3346, 0.5002, 0.0128], ["N", 0.5012, 0.8337, 0.0144], ["N", 0.4998, 0.3337, 0.0144], ["N", 0.6669, 0.6664, 0.0146], ["N", 0.8317, 0.9994, 0.0147], ["N", 0.6668, 0.1668, 0.0145], ["N", 0.8339, 0.4994, 0.0129], ["N", 0.0015, 0.8347, 0.0132], ["N", 0.9999, 0.3338, 0.0148], ["Ga", 0.1665, 0.6662, 0.0564], ["Ga", 0.3336, 0.0002, 0.0566], ["Ga", 0.1663, 0.1662, 0.0564], ["Ga", 0.3339, 0.5002, 0.056], ["Ga", 0.5005, 0.8335, 0.0566], ["Ga", 0.5002, 0.3337, 0.0565], ["Ga", 0.6663, 0.6666, 0.0566], ["Ga", 0.8329, 0.9999, 0.0566], ["Ga", 0.6669, 0.1668, 0.0567], ["Ga", 0.8336, 0.4997, 0.056], ["Ga", 0.0002, 0.8339, 0.0562], ["Ga", 0.9997, 0.3335, 0.0567], ["N", 0.0, 0.5, 0.0705], ["N", 0.1667, 0.8333, 0.0705], ["N", 0.0, 0.0, 0.0705], ["N", 0.1667, 0.3333, 0.0705], ["N", 0.3333, 0.6667, 0.0705], ["N", 0.3333, 0.1667, 0.0705], ["N", 0.5, 0.5, 0.0705], ["N", 0.6667, 0.8333, 0.0705], ["N", 0.5, 0.0, 0.0705], ["N", 0.6667, 0.3333, 0.0705], ["N", 0.8333, 0.6667, 0.0705], ["N", 0.8333, 0.1667, 0.0705], ["Ga", 0.0, 0.5, 0.1131], ["Ga", 0.1667, 0.8333, 0.1131], ["Ga", 0.0, 0.0, 0.1131], ["Ga", 0.1667, 0.3333, 0.1131], ["Ga", 0.3333, 0.6667, 0.1131], ["Ga", 0.3333, 0.1667, 0.1131], ["Ga", 0.5, 0.5, 0.1131], ["Ga", 0.6667, 0.8333, 0.1131], ["Ga", 0.5, 0.0, 0.1131], ["Ga", 0.6667, 0.3333, 0.1131], ["Ga", 0.8333, 0.6667, 0.1131], ["Ga", 0.8333, 0.1667, 0.1131], ["N", 0.1667, 0.6667, 0.1271], ["N", 0.3333, 1.0, 0.1271], ["N", 0.1667, 0.1667, 0.1271], ["N", 0.3333, 0.5, 0.1271], ["N", 0.5, 0.8333, 0.1271], ["N", 0.5, 0.3333, 0.1271], ["N", 0.6667, 0.6667, 0.1271], ["N", 0.8333, 1.0, 0.1271], ["N", 0.6667, 0.1667, 0.1271], ["N", 0.8333, 0.5, 0.1271], ["N", 0.0, 0.8333, 0.1271], ["N", 1.0, 0.3333, 0.1271], ["Ga", 0.1667, 0.6667, 0.1697], ["Ga", 0.3333, 1.0, 0.1697], ["Ga", 0.1667, 0.1667, 0.1697], ["Ga", 0.3333, 0.5, 0.1697], ["Ga", 0.5, 0.8333, 0.1697], ["Ga", 0.5, 0.3333, 0.1697], ["Ga", 0.6667, 0.6667, 0.1697], ["Ga", 0.8333, 1.0, 0.1697], ["Ga", 0.6667, 0.1667, 0.1697], ["Ga", 0.8333, 0.5, 0.1697], ["Ga", 0.0, 0.8333, 0.1697], ["Ga", 1.0, 0.3333, 0.1697], ["N", 0.0, 0.5, 0.1836], ["N", 0.1667, 0.8333, 0.1836], ["N", 0.0, 0.0, 0.1836], ["N", 0.1667, 0.3333, 0.1836], ["N", 0.3333, 0.6667, 0.1836], ["N", 0.3333, 0.1667, 0.1836], ["N", 0.5, 0.5, 0.1836], ["N", 0.6667, 0.8333, 0.1836], ["N", 0.5, 0.0, 0.1836], ["N", 0.6667, 0.3333, 0.1836], ["N", 0.8333, 0.6667, 0.1836], ["N", 0.8333, 0.1667, 0.1836], ["Ga", 0.0, 0.5, 0.2262], ["Ga", 0.1667, 0.8333, 0.2262], ["Ga", 0.0, 0.0, 0.2262], ["Ga", 0.1667, 0.3333, 0.2262], ["Ga", 0.3333, 0.6667, 0.2262], ["Ga", 0.3333, 0.1667, 0.2262], ["Ga", 0.5, 0.5, 0.2262], ["Ga", 0.6667, 0.8333, 0.2262], ["Ga", 0.5, 0.0, 0.2262], ["Ga", 0.6667, 0.3333, 0.2262], ["Ga", 0.8333, 0.6667, 0.2262], ["Ga", 0.8333, 0.1667, 0.2262], ["N", 0.1667, 0.6667, 0.2402], ["N", 0.3333, 1.0, 0.2402], ["N", 0.1667, 0.1667, 0.2402], ["N", 0.3333, 0.5, 0.2402], ["N", 0.5, 0.8333, 0.2402], ["N", 0.5, 0.3333, 0.2402], ["N", 0.6667, 0.6667, 0.2402], ["N", 0.8333, 1.0, 0.2402], ["N", 0.6667, 0.1667, 0.2402], ["N", 0.8333, 0.5, 0.2402], ["N", 0.0, 0.8333, 0.2402], ["N", 1.0, 0.3333, 0.2402], ["H", 0.3333, 1.0, 0.2624], ["H", 0.1667, 0.1667, 0.2624], ["H", 0.3333, 0.5, 0.2624], ["H", 0.5, 0.8333, 0.2624], ["H", 0.6667, 0.6667, 0.2624], ["H", 0.6667, 0.1667, 0.2624], ["H", 0.8333, 0.5, 0.2624], ["H", 0.0, 0.8333, 0.2624], ["H", 1.0, 0.3333, 0.2624], ["Ta", 0.499, 0.12, 0.8355], ["O", 0.5095, 0.5212, 0.6532], ["O", 0.3705, 0.4542, 0.7855], ["O", 0.1857, 0.848, 0.65], ["O", 0.1369, 0.0765, 0.784], ["Ta", 0.8619, 0.7447, 0.7242], ["Ta", 0.6832, 0.1696, 0.935], ["O", 0.3877, 0.6942, 0.8656], ["O", 0.9301, 0.8345, 0.8107], ["O", 0.2066, 0.4304, 0.8551], ["O", 0.0251, 0.2902, 0.8143], ["O", 0.8648, 0.0676, 0.7821], ["Ta", 0.786, 0.4422, 0.8813], ["O", 0.6422, 0.3044, 0.96], ["O", 0.7261, 0.0636, 0.6994], ["O", 0.629, 0.6421, 0.8107], ["Ta", 0.1297, 0.9545, 0.6716], ["O", 0.2538, 0.6402, 0.7589], ["O", 0.2246, 0.0134, 0.9062], ["O", 0.9414, 0.6146, 0.7416], ["O", 0.0075, 0.9158, 0.7436], ["O", 0.8869, 0.4099, 0.8117], ["O", 0.8186, 0.1396, 0.6497], ["O", 0.5016, 0.6608, 0.9132], ["N", 0.7506, 0.2386, 0.7639], ["Ta", 0.2782, 0.4434, 0.7478], ["O", 0.9648, 0.4143, 0.7074], ["O", 0.6487, 0.2922, 0.862], ["O", 0.8226, 0.3228, 0.9139], ["N", 0.3258, 0.6635, 0.6532], ["O", 0.9981, 0.7855, 0.6942], ["Ta", 0.513, 0.8206, 0.9329], ["Ta", 0.2908, 0.7727, 0.7915], ["Ta", 0.8491, 0.0043, 0.6775], ["O", 0.3843, 0.9537, 0.8153], ["Ta", 0.3312, 0.005, 0.937], ["O", 0.8237, 0.5843, 0.8577], ["Ta", 0.6891, 0.6562, 0.9343], ["O", 0.8036, 0.8274, 0.9125], ["N", 0.832, 0.1744, 0.9594], ["Ca", 0.8285, 0.597, 0.8102], ["N", 0.5146, 0.0322, 0.6538], ["Ca", 0.8642, 0.5158, 0.6794], ["N", 0.3738, 0.3367, 0.9015], ["N", 0.4356, 0.1525, 0.7585], ["Ca", 0.3615, 0.8477, 0.6824], ["O", 0.0773, 0.6784, 0.904], ["O", 0.8204, 0.6762, 0.9607], ["Ca", 0.2238, 0.264, 0.8169], ["Ca", 0.9034, 0.2056, 0.7319], ["Ta", 0.0596, 0.4597, 0.8348], ["N", 0.6581, 0.8226, 0.9585], ["Ta", 0.8413, 0.9968, 0.9319], ["O", 0.4962, 0.543, 0.8586], ["Ta", 0.5735, 0.5752, 0.772], ["O", 0.7654, 0.7549, 0.761], ["O", 0.255, 0.272, 0.7387], ["N", 0.6424, 0.4536, 0.7667], ["O", 0.0015, 0.1238, 0.6997], ["N", 0.5247, 0.4951, 0.9578], ["Ca", 0.2472, 0.7968, 0.8682], ["O", 0.4068, 0.2266, 0.8363], ["Ta", 0.6163, 0.283, 0.7473], ["O", 0.9626, 0.9979, 0.9604], ["Ta", 0.8265, 0.2173, 0.7989], ["O", 0.6349, 0.2594, 0.706], ["Ta", 0.1636, 0.6567, 0.9352], ["O", 0.183, 0.4998, 0.9145], ["O", 0.2458, 0.4665, 0.706], ["O", 0.682, 0.8289, 0.6501], ["O", 0.0212, 0.5105, 0.6495], ["O", 0.3497, 0.8396, 0.9164], ["Ta", 0.1748, 0.5169, 0.6713], ["O", 0.7197, 0.3325, 0.6495], ["N", 0.0232, 0.5023, 0.9577], ["O", 0.6783, 0.875, 0.8474], ["O", 0.4025, 0.0352, 0.8689], ["O", 0.1908, 0.8361, 0.9594], ["N", 0.159, 0.6518, 0.8209], ["O", 0.672, 0.1274, 0.823], ["O", 0.1599, 0.1405, 0.86], ["Ta", 0.2386, 0.0349, 0.7519], ["N", 0.9843, 0.9757, 0.6521], ["Ta", 0.4864, 0.3311, 0.9366], ["O", 0.0814, 0.395, 0.7549], ["Ta", 0.0218, 0.3367, 0.9354], ["O", 0.1352, 0.3165, 0.9613], ["N", 0.2249, 0.8692, 0.7656], ["Ta", 0.6711, 0.1667, 0.6723], ["O", 0.1668, 0.3573, 0.6515], ["O", 0.6789, 0.4931, 0.9124], ["N", 0.7771, 0.8299, 0.7003], ["O", 0.4577, 0.7624, 0.8019], ["O", 0.173, 0.664, 0.7019], ["Ca", 0.2482, 0.2698, 0.6885], ["Ta", 0.3124, 0.1666, 0.8774], ["O", 0.7153, 0.5752, 0.7028], ["Ta", 0.5368, 0.7212, 0.8355], ["N", 0.6594, 0.9976, 0.9158], ["Ta", 0.9365, 0.9403, 0.7811], ["O", 0.5023, 0.0009, 0.9599], ["O", 0.8062, 0.6521, 0.6482], ["O", 0.4751, 0.5836, 0.7382], ["O", 0.9703, 0.168, 0.9127], ["N", 0.3434, 0.1634, 0.9589], ["O", 0.3462, 0.6968, 0.9599], ["Ta", 0.3553, 0.515, 0.8831], ["O", 0.5034, 0.1623, 0.917], ["Ta", 0.6737, 0.6658, 0.6704], ["Ta", 0.0743, 0.5594, 0.7347], ["O", 0.277, 0.1324, 0.653], ["O", 0.232, 0.0303, 0.7079], ["O", 0.9605, 0.4447, 0.8683]]}, "definitions": "The barrier for holes is the channel's valence edge less the insulator's, and that for electrons is the insulator's conduction edge less the channel's. By our own rule, the glass's valence edge passes over one filled level for every 20 anions, which in oxides usually puts it 0.2 to 0.7 eV under the highest, and with nitrogen can put it further. Its conduction edge passes over up to as many empty levels that are spread over fewer than ten atoms.", "run_times": ["r²SCAN and HSE06 on the channel's crystal (4 atoms): 11 s on 16 vCPUs (Intel Xeon).", "melt, quench and vibrations of the glass with PET-MAD, 6 runs (105 atoms): 1,223 to 2,577 s each on 4 vCPUs (AMD EPYC, Intel Xeon).", "r²SCAN relaxation of the glass in the DFT code, 6 runs (105 atoms): 438 to 1,226 s each on 16 vCPUs (Intel Xeon).", "levels of the glass in the DFT code, once with HSE06 and twice with dielectric-dependent PBE0, 6 runs (105 atoms): 366 to 1,167 s each on 16 vCPUs (Intel Xeon).", "melt and quench of the insulator on the channel with PET-MAD, 10 runs (281 atoms): 784 to 1,726 s each on 16 vCPUs (AMD EPYC, Intel Xeon).", "r²SCAN relaxation of the stack in the DFT code, 10 runs (371 atoms): 532 to 1,180 s each on 16 vCPUs (Intel Xeon)."]}